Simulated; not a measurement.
{"formula": "CaAl4O7", "space_group": "C2/c", "property": "Raman spectrum", "method": {"name": "harmonic modes at Γ, from force constants, Born charges and Raman tensors by perturbation theory in r²SCAN, with Placzek's formula for a powder's areas at 532 nm and 300 K, off resonance", "program": "The DFT code, with our own scripts for the modes, their symmetries and their areas", "known_error": "In our tests on 40 insulators, half of 110 measured Raman lines were met within 1.4%, and nine in ten within 7%; the line of largest area was the one that is measured strongest in 8 of 10 crystals (whose spectra we took from memory), and no efficiency was set against a measured one."}, "notes": ["Strongest means of largest area. Widths aren't calculated, and a narrow line may stand taller.", "Only a few kinds of bond are examined in naming a mode's motion, so it may also stretch others.", "The remaining notes are on the crystal's structure and ground state.", "The gap in r²SCAN is typically 20 to 30% too narrow, by our tests."], "structure": {"cell": {"a": 12.855, "b": 8.876, "c": 5.449, "beta": 106.51}, "sites": [["Ca", "4e", 0, 0.1937, 0.25], ["Al", "8f", 0.1204, 0.4405, 0.7442], ["Al", "8f", 0.1632, 0.0861, 0.8038], ["O", "4e", 0, 0.4681, 0.25], ["O", "8f", 0.1152, 0.0532, 0.0689], ["O", "8f", 0.1185, 0.2549, 0.6489], ["O", "8f", 0.1929, 0.4436, 0.0808]], "relaxed_in": "r²SCAN", "starting_structure": "a measured one from the Crystallography Open Database"}, "values": {"lines_allowed_by_symmetry": 36, "strongest_line_cm-1": 413, "strongest_line_percent_of_area": 21, "strongest_line_efficiency_1e-9_per_cm_per_sr": 10, "total_efficiency_1e-9_per_cm_per_sr": 49, "lines": [{"frequency_cm-1": 108, "symmetry": "Bg", "area_percent_of_strongest": 6, "kinetic_energy_and_motion": "O 60%, Ca 22%, Al 18%"}, {"frequency_cm-1": 117, "symmetry": "Ag", "area_percent_of_strongest": 23, "kinetic_energy_and_motion": "O 45%, Ca 28%, Al 28%"}, {"frequency_cm-1": 138, "symmetry": "Ag", "area_percent_of_strongest": 19, "kinetic_energy_and_motion": "Al 50%, O 26%, Ca 24%"}, {"frequency_cm-1": 164, "symmetry": "Bg", "area_percent_of_strongest": "<1", "kinetic_energy_and_motion": "Ca 60%, O 22%, Al 19%"}, {"frequency_cm-1": 183, "symmetry": "Ag", "area_percent_of_strongest": 10, "kinetic_energy_and_motion": "O 59%, Al 33%"}, {"frequency_cm-1": 190, "symmetry": "Bg", "area_percent_of_strongest": 6, "kinetic_energy_and_motion": "Al 50%, O 41%"}, {"frequency_cm-1": 200, "symmetry": "Bg", "area_percent_of_strongest": 2, "kinetic_energy_and_motion": "O 58%, Ca 21%, Al 21%"}, {"frequency_cm-1": 201, "symmetry": "Ag", "area_percent_of_strongest": 9, "kinetic_energy_and_motion": "O 69%, Al 29%"}, {"frequency_cm-1": 220, "symmetry": "Bg", "area_percent_of_strongest": 13, "kinetic_energy_and_motion": "Ca 44%, O 30%, Al 26%"}, {"frequency_cm-1": 250, "symmetry": "Ag", "area_percent_of_strongest": 44, "kinetic_energy_and_motion": "Al 48%, O 47%"}, {"frequency_cm-1": 254, "symmetry": "Bg", "area_percent_of_strongest": 2, "kinetic_energy_and_motion": "O 60%, Ca 22%, Al 18%"}, {"frequency_cm-1": 282, "symmetry": "Ag", "area_percent_of_strongest": 11, "kinetic_energy_and_motion": "O 63%, Al 26%"}, {"frequency_cm-1": 313, "symmetry": "Bg", "area_percent_of_strongest": 2, "kinetic_energy_and_motion": "O 55%, Al 41%"}, {"frequency_cm-1": 327, "symmetry": "Ag", "area_percent_of_strongest": 15, "kinetic_energy_and_motion": "O 67%, Al 18%, Ca 16%"}, {"frequency_cm-1": 342, "symmetry": "Bg", "area_percent_of_strongest": "<1", "kinetic_energy_and_motion": "O 73%, Al 26%"}, {"frequency_cm-1": 356, "symmetry": "Ag", "area_percent_of_strongest": 6, "kinetic_energy_and_motion": "O 73%, Al 24%"}, {"frequency_cm-1": 411, "symmetry": "Bg", "area_percent_of_strongest": 2, "kinetic_energy_and_motion": "O 57%, Al 39%"}, {"frequency_cm-1": 413, "symmetry": "Ag", "area_percent_of_strongest": 100, "kinetic_energy_and_motion": "O 73%, Al 26%"}, {"frequency_cm-1": 422, "symmetry": "Bg", "area_percent_of_strongest": 2, "kinetic_energy_and_motion": "O 61%, Al 33%"}, {"frequency_cm-1": 447, "symmetry": "Bg", "area_percent_of_strongest": "<1", "kinetic_energy_and_motion": "O 74%, Al 22%"}, {"frequency_cm-1": 454, "symmetry": "Ag", "area_percent_of_strongest": 43, "kinetic_energy_and_motion": "O 60%, Al 38%"}, {"frequency_cm-1": 564, "symmetry": "Bg", "area_percent_of_strongest": "<1", "kinetic_energy_and_motion": "Al 61%, O 38%"}, {"frequency_cm-1": 571, "symmetry": "Ag", "area_percent_of_strongest": 8, "kinetic_energy_and_motion": "O 65%, Al 35%"}, {"frequency_cm-1": 632, "symmetry": "Bg", "area_percent_of_strongest": 4, "kinetic_energy_and_motion": "Al 52%, O 48%"}, {"frequency_cm-1": 655, "symmetry": "Ag", "area_percent_of_strongest": 4, "kinetic_energy_and_motion": "Al 71%, O 29%; stretches Al–O"}, {"frequency_cm-1": 665, "symmetry": "Ag", "area_percent_of_strongest": 51, "kinetic_energy_and_motion": "Al 51%, O 49%; stretches Al–O"}, {"frequency_cm-1": 673, "symmetry": "Bg", "area_percent_of_strongest": 2, "kinetic_energy_and_motion": "Al 61%, O 38%; stretches Al–O"}, {"frequency_cm-1": 690, "symmetry": "Ag", "area_percent_of_strongest": 33, "kinetic_energy_and_motion": "O 58%, Al 42%; stretches Al–O"}, {"frequency_cm-1": 717, "symmetry": "Bg", "area_percent_of_strongest": 7, "kinetic_energy_and_motion": "O 78%, Al 22%; stretches Al–O"}, {"frequency_cm-1": 757, "symmetry": "Bg", "area_percent_of_strongest": 11, "kinetic_energy_and_motion": "O 76%, Al 24%; stretches Al–O"}, {"frequency_cm-1": 795, "symmetry": "Ag", "area_percent_of_strongest": 13, "kinetic_energy_and_motion": "O 72%, Al 27%; stretches Al–O"}, {"frequency_cm-1": 814, "symmetry": "Ag", "area_percent_of_strongest": 8, "kinetic_energy_and_motion": "O 71%, Al 29%; stretches Al–O"}, {"frequency_cm-1": 816, "symmetry": "Bg", "area_percent_of_strongest": 3, "kinetic_energy_and_motion": "O 80%, Al 20%; stretches Al–O"}, {"frequency_cm-1": 851, "symmetry": "Bg", "area_percent_of_strongest": "<1", "kinetic_energy_and_motion": "O 75%, Al 24%; stretches Al–O"}, {"frequency_cm-1": 905, "symmetry": "Bg", "area_percent_of_strongest": 7, "kinetic_energy_and_motion": "O 76%, Al 24%; stretches Al–O"}, {"frequency_cm-1": 944, "symmetry": "Ag", "area_percent_of_strongest": 5, "kinetic_energy_and_motion": "O 75%, Al 25%; stretches Al–O"}], "optical_modes_by_where_symmetry_allows_them": {"Raman": "17Ag + 19Bg", "infrared": "16Au + 17Bu"}, "mean_electronic_permittivity": 2.68}, "ground_state": {"method": "r²SCAN", "program": "dft", "energy_above_hull_meV_per_atom": 3, "magnetic_order": "none"}, "notes_on_the_results": {"notes": ["In the vibration at 413 cm⁻¹, with the largest move of an atom taken as 0.1 Å, the first-order changes of length include +0.01 to +0.03 Å for Al–O (1.73 to 1.81 Å long, and changing most at 1.81) and −0.09 to +0.01 Å for Ca–O (2.34 to 2.44 Å long, and changing most at 2.44).", "A separate calculation of its harmonic spectrum, by frozen waves, found no imaginary mode at its own wavevectors."]}, "run_times": {"this_property": ["r²SCAN DFPT Γ-point phonons, permittivity and Born charges with their ground state (24 atoms, 36 k-points, further k-points of its own for the field's response): 36 s on 16 vCPUs (AMD EPYC).", "r²SCAN DFPT Raman tensors and χ⁽²⁾ with their ground state (24 atoms, 12 k-points, 45-point k-mesh for the density and further k-points of its own for the field's response): 39 s on 16 vCPUs (AMD EPYC).", "Together these used 20 vCPU-minutes."]}}